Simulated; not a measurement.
{"series": "Permittivity and gap: rutile TiO₂ with 2 Al for Ti and 1 O vacancy in 16 formula units, in the lowest arrangement found, as a (110) film strained towards the lattice of MoO₂", "what_changes": "the share of the misfit", "about": "These values are gathered from the members' own records, and the series may have further members that aren't given here. A pair of members is compared in the methods that have both. The methods disagree on it if two put it in opposite orders, each by more than any stated margin, and it's otherwise too close to tell if one is within that margin. Signs are counted likewise. A percentage is null where the mean size is within the margin. Agreement between methods doesn't show that they're right.", "quantities": [{"methods_and_checks": ["DFT in VASP at 0 K, in small ordered cells, from structures that the learned potential PET-MAD proposed. Each functional has its own relaxations. A ferroelectric cell's permittivity is that of one frozen domain. So a dopant or strain that makes it more polar can lower it here, and yet raise it at room temperature, by bringing the Curie point nearer. No such permittivity has a check against measurements. Of the checks against measurements that bear on such cells, r²SCAN+rVV10 passed 1 and missed 4, as the members' records say. It missed the check of changes with doping and alloying. A doped cell is one arrangement in one shape of cell, either of which can decide the sign of a change. Undoped rutile TiO₂ is much too soft here. Its permittivity in r²SCAN+rVV10 is about 270 along a and 440 along c, against a measured 90 and 167 at room temperature, and 115 and 251 at 4 K (Samara and Peercy). So it probably turns polar too readily with strain or dopants. In PBEsol even the stress-free crystal distorts, by its vibration at (½, ½, ¼), which the real one doesn't."], "members": [{"member": "0%", "note": "By formal charges, its ions' shifts give a polarisation in µC/cm² of 7.6 in r²SCAN+rVV10, 10.4 in PBEsol and 7.9 in the LDA. Its own record lists a doubt.", "PBEsol": 6.3, "LDA": 9.8}, {"member": "50%", "note": "By formal charges, its ions' shifts give a polarisation in µC/cm² of 8.5 in r²SCAN+rVV10, 9.5 in PBEsol and 8.1 in the LDA. Its own record lists a doubt."}, {"member": "100%", "note": "By formal charges, its ions' shifts give a polarisation in µC/cm² of 7.1 in r²SCAN+rVV10, 8 in PBEsol and 7.2 in the LDA. Its own record lists a doubt."}]}, {"methods_and_checks": ["DFT in VASP at 0 K, in small ordered cells, from structures that the learned potential PET-MAD proposed. Each functional has its own relaxations. A ferroelectric cell's permittivity is that of one frozen domain. So a dopant or strain that makes it more polar can lower it here, and yet raise it at room temperature, by bringing the Curie point nearer. No such permittivity has a check against measurements. Of the checks against measurements that bear on such cells, r²SCAN+rVV10 passed 1 and missed 4, as the members' records say. It missed the check of changes with doping and alloying. A doped cell is one arrangement in one shape of cell, either of which can decide the sign of a change. Undoped rutile TiO₂ is much too soft here. Its permittivity in r²SCAN+rVV10 is about 270 along a and 440 along c, against a measured 90 and 167 at room temperature, and 115 and 251 at 4 K (Samara and Peercy). So it probably turns polar too readily with strain or dopants. In PBEsol even the stress-free crystal distorts, by its vibration at (½, ½, ¼), which the real one doesn't."], "members": [{"member": "0%", "note": "By formal charges, its ions' shifts give a polarisation in µC/cm² of 7.6 in r²SCAN+rVV10, 10.4 in PBEsol and 7.9 in the LDA. Its own record lists a doubt.", "PBEsol": 5.8, "LDA": 5.0}, {"member": "50%", "note": "By formal charges, its ions' shifts give a polarisation in µC/cm² of 8.5 in r²SCAN+rVV10, 9.5 in PBEsol and 8.1 in the LDA. Its own record lists a doubt."}, {"member": "100%", "note": "By formal charges, its ions' shifts give a polarisation in µC/cm² of 7.1 in r²SCAN+rVV10, 8 in PBEsol and 7.2 in the LDA. Its own record lists a doubt."}]}, {"quantity": "the permittivity between fields of ±1 MV/cm normal to the film", "methods_and_checks": ["DFT in VASP at 0 K, in small ordered cells, from structures that the learned potential PET-MAD proposed. Each functional has its own relaxations. Of the checks against measurements that bear on such cells, r²SCAN+rVV10 passed none and missed 1, as the members' records say. A doped cell is one arrangement in one shape of cell, either of which can decide the sign of a change."], "members": [{"member": "0%", "note": "Its own record lists a doubt.", "PBEsol": 126.0, "LDA": 88.1}, {"member": "50%", "note": "Its own record lists a doubt."}, {"member": "100%", "note": "Its own record lists a doubt."}]}, {"quantity": "the gap, in eV", "methods_and_checks": ["DFT in VASP at 0 K, in small ordered cells, from structures that the learned potential PET-MAD proposed. Each functional has its own relaxations, but for the hybrids and any G₀W₀, which are on the r²SCAN+rVV10 structures. Of the checks against measurements that bear on such cells, HSE06 passed 1 and missed none, as the members' records say. A doped cell is one arrangement in one shape of cell, either of which can decide the sign of a change."], "members": [{"member": "0%", "note": "Its own record lists a doubt.", "PBEsol": 2.01, "LDA": 1.93, "HSE06": 3.51, "dielectric-dependent hybrid": 3.3}, {"member": "50%", "note": "Its own record lists a doubt.", "PBEsol": 2.0, "LDA": 1.94, "HSE06": 3.51, "dielectric-dependent hybrid": 3.35}, {"member": "100%", "note": "Its own record lists a doubt.", "PBEsol": 2.09, "LDA": 2.02, "HSE06": 3.62, "dielectric-dependent hybrid": 3.52}], "agreement": {"margin": 0.02, "all methods": {"on_each_member's_sign": {"agree": 3, "disagree": 0}, "on_each_pair's_order": {"agree": 2, "disagree": 0, "too_close_to_tell": 1}}}}]}